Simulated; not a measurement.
{"formula": "WFe5", "space_group": "P4/mmm", "property": "plasma frequency and Fermi velocity", "method": {"name": "r²SCAN", "program": "The DFT code and BoltzTraP2 26.3.1", "known_error": "In our tests on 28 metals, its plasma frequencies missed the measured ones by 13% in the median and were mostly too high, most of all in the magnets Fe and FeSn, at 1.7 and 2.6 times the measured."}, "notes": ["BoltzTraP2 interpolated the bands from 624 irreducible k-points. The sums over the Fermi surface are at 300 K, without spin–orbit coupling. The plasma frequency is Drude's, unscreened. All electrons are taken to have one mean free path λ, which isn't calculated. Correlations that make electrons heavier are left out.", "These are the figures of the magnetic order that is given, and can change much with that order.", "The remaining notes are on the crystal's structure and ground state.", "r²SCAN puts the magnetic metals Cr, Fe and Co too low in energy beside many of their compounds, so one that has been made can seem unstable, most of all where that element is among its competing phases.", "r²SCAN can give a metal moments that are too large, or that the real one lacks, and can choose the wrong order."], "structure": {"cell": {"a": 2.901, "c": 8.732}, "sites": [["W", "1a", 0, 0, 0], ["Fe", "1d", 0.5, 0.5, 0.5], ["Fe", "2g", 0, 0, 0.3377], ["Fe", "2h", 0.5, 0.5, 0.1792]], "relaxed_in": "r²SCAN", "starting_structure": "a calculated one from the Alexandria database"}, "values": {"plasma_frequency_eV": 4.69, "rms_fermi_velocity_1e5_m_per_s": 3.87, "resistivity_times_mean_free_path_1e-16_ohm_m2": 9.94, "lowest_plasma_frequency_eV": 4.68, "highest_plasma_frequency_eV": 4.72, "resistivity_times_mean_free_path_along_best_axis_1e-16_ohm_m2": 9.43, "resistivity_times_mean_free_path_along_worst_axis_1e-16_ohm_m2": 11.2, "spin_polarisation_of_current_percent": 20}, "ground_state": {"method": "r²SCAN", "program": "dft", "energy_above_hull_meV_per_atom": 72, "magnetic_order": "ferromagnetic"}, "notes_on_the_results": {"notes": ["The plasma frequency is 4.68 eV in the ab plane and 4.72 along c, with a root mean square of 4.69.", "The resistivity times λ is 9.43 × 10⁻¹⁶ Ω m² in the ab plane and 11.2 along c, with a harmonic mean of 9.94.", "The mean plasma frequency is 3.64 eV for the majority spin and 2.96 eV for the minority spin, which add in squares. In these sums the two spins have 0.33 and 0.36 states per eV and atom, with root-mean-square velocities of 4.35 and 3.37 × 10⁵ m/s. With one relaxation time, the current's spin polarisation is 20%, in favour of the majority spin."]}, "run_times": {"this_property": ["r²SCAN single point with band energies (6 atoms, 1,152 k-points, bands at 105 k-points, spin-polarised): 28 s on 4 vCPUs (AMD EPYC).", "r²SCAN single point with band energies, 4 runs (6 atoms, 1,152 k-points, spin-polarised): from 13 s (bands at 270 k-points) to 19 s (bands at 624 k-points) on 16 vCPUs (AMD EPYC), summing to 61 s.", "BoltzTraP2, band interpolation and Boltzmann transport, 3 runs (6 atoms, 15 bands): from 7 s (105 irreducible k-points) to 12 s (624 irreducible k-points) on 4 vCPUs (AMD EPYC), summing to 27 s.", "Together these used 20 vCPU-minutes."]}}